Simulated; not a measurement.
{"property": "formation energy and charge levels of a defect in a 2D semiconductor or insulator", "host": "monolayer WSSe (Janus 2H)", "formula": "WSSe", "defect": "Cl on a site of S", "symbol": "Cl_S", "series": ["Atoms on a site of S, in monolayer WSSe, with what is put in changing", "Monolayers with Cl on the site of an anion, with the host changing"], "method": "Plane-wave PAW DFT in our DFT code, on a free-standing monolayer that repeats only in its plane, with no symmetry and no vibrations. r²SCAN+rVV10 made 58 rough relaxations in a cell of 48 sites at one k-point, from different sites, remade bonds, random moves and net spins, and from the lowest neutral shapes among 120 relaxations in the learned potential PET-MAD and in another. r²SCAN+rVV10 relaxed the lowest few at each charge in the main cell of 108 sites at Γ, and HSE06, which has no dispersion here, relaxed the lowest few of those, and each charge's shape at the next. r²SCAN+rVV10 also tried HSE06's lowest. rev-vdW-DF2 relaxed only r²SCAN+rVV10's lowest, or failing that HSE06's. Each of these three functionals has its own lattice, which is held. Forces were brought under 0.025 eV/Å. The charges from −2 to +2 were tried. The screened hybrid is a single point on HSE06's structure. It is r²SCAN with a share of exact exchange that follows the sheet's calculated screening, from 7% at short range to 100% at long range. Spin–orbit coupling is only in the values that name it, which are single points with any moment along the normal. Each listed charge's lowest state in the main cell was tested by our DFT code's search for lower electronic states. A charged cell is corrected to a lone defect by our own form of the dielectric-slab correction (after Komsa and others, Phys. Rev. X 4, 031044), with r²SCAN+rVV10's static polarisabilities and the far atoms' potentials.", "lab_check_and_known_error": "This kind missed its lab check for levels, sites and ionisation energies, and passed it for the type of doping. The levels were measured by tunnelling in Mo and W dichalcogenides on substrates, while these sheets are free, and are themselves uncertain by 0.1 to 0.35 eV. With spin–orbit shifts added, HSE06's one-electron levels missed 21 measured depths by 0.30 eV on average (14% of the gap, against a mark of 10%), mostly by being shallower, and ordered 87% of clearly different pairs rightly. Its charge transition levels missed 12 by 0.29 eV (15%), the screened hybrid's by 0.27 (14%), and both ordered only 55% rightly. HSE06 had the measured type of doping in 24 of 26 cases, and the site, shape or spin in 10 of 14, some of them measured on thicker crystals, and two hosts' ionisation energies missed by 3% on average. Before doubtful measurements were set aside those were 25 of 29, 10 of 15 and, for three hosts, 6%. No formation energy was checked against a measurement. In r²SCAN+rVV10, and mostly in Mo and W dichalcogenides, a cell about twice as large moved formation energies and levels by 0.02 eV on average (under 1% of the mean energy or gap), though a shallow carrier's can move by 0.2. In that functional VASP repeated 49 formation energies to 0.02 eV on average (0.7% of their mean size), and 99 levels to under 0.01 eV (0.3% of the gap). In 59 cases from across this kind, a search with three times the starts found an HSE06 state that was over 0.1 eV lower (4% of a typical gap) at 10 of 195 charges, by up to 0.85 eV, though at none in a Mo or W dichalcogenide.", "definitions": "A defect counts as named while its guests stay near their sites and no other atom leaves its own by most of a bond. Other defects of the same atoms, such as swaps, weren't searched in full. Charge transition levels are thermodynamic, between the lowest shapes and spins found at each charge, and include the weakly screened energy of charging a sheet in vacuum. Of the band gaps, only the screened hybrid's and G₀W₀'s have that energy too, so a level just beyond another method's edge (a negative depth) can be inside a free sheet's gap. The screened hybrid's depths can be a few tenths of an eV too large, as its gap is mostly wider than G₀W₀'s and lacks spin–orbit coupling. A substrate or a dielectric would narrow the gap, and make donors and acceptors shallower. A carrier spreads over the cell if its mean weight on the outer half of the atoms is over 60% of that on all. A charge that is only such a carrier isn't counted, and a method that doesn't hold a charge has no value for its levels. A defect that is positive at mid-gap acts as a donor, and one that is negative as an acceptor, while a neutral one may still be a deep trap. There two charges are given where a level lies within 0.1 eV, and a neutral defect's spread carrier counts as given up. The screening length is 2π times the in-plane polarisability. One-electron levels are Kohn–Sham eigenvalues above that method's valence band, aligned by the far atoms with no charge correction. They're among the ten bands on either side of the last filled one, less those that spread over the cell. Without spin or spin–orbit coupling each holds two electrons. HSE06's solid reservoirs have r²SCAN+rVV10's cells, which are scaled to its own minimum unless they hold layers, chains or molecules. In a limit that is rich in one of the host's elements, the monolayer sets the other's, and no further compound is considered. A method in which the monolayer is unstable against its elements has no such limits. Heights count from the bent sheet, and nearest atoms are in Å from the defect's middle, with z along the normal. Moments are Hirshfeld's. A small v is a vacancy.", "notes": ["Cl_S(-1) is counted, in r²SCAN+rVV10 and the runs that start from it, with another shape. There: One Cl lies 0.43 Å outwards from a site of S, with 3 W at 2.57 Å.", "At the charge +2, r²SCAN+rVV10 didn't hold a further hole at the defect.", "In r²SCAN+rVV10 the level to the charge -2 lies well inside the conduction band, and isn't listed."], "host_values": {"vacuum": "Energies count from the mean of the two faces' vacuum levels. In HSE06 that of the S face, at positive z, lies 0.74 eV above the Se face's.", "lattice_constants_Å": {"HSE06": [3.222], "r²SCAN+rVV10": [3.234], "rev-vdW-DF2": [3.238]}, "bonds_in_HSE06_Å": {"W–S": [2.41], "W–Se": [2.52]}, "band_gap_eV": {"HSE06": 2.24, "screened hybrid": 2.76, "r²SCAN+rVV10": 1.85, "rev-vdW-DF2": 1.74, "r²SCAN+rVV10 with spin–orbit coupling": 1.58, "G₀W₀ from r²SCAN, on HSE06's structure": 2.54}, "valence_band_from_the_vacuum_eV": {"HSE06": -5.82, "screened hybrid": -6.12, "r²SCAN+rVV10": -5.67, "rev-vdW-DF2": -5.64, "r²SCAN+rVV10 with spin–orbit coupling": -5.43}, "static_screening_length_in_r²SCAN+rVV10_Å": 41.2, "formation_energy_eV_per_formula_unit": {"HSE06": -2.31, "r²SCAN+rVV10": -2.05, "rev-vdW-DF2": -1.95}}, "formation_energy_when_neutral_eV": {"from Cl₂ gas and α-S": {"HSE06": 1.79, "r²SCAN+rVV10": 1.47, "rev-vdW-DF2": 1.5}}, "charge_with_the_Fermi_level_at_mid_gap": {"HSE06": "+1", "screened hybrid": "+1", "r²SCAN+rVV10": "+1", "rev-vdW-DF2": "+1"}, "charges_stable_within_the_gap": {"HSE06": [1, 0], "screened hybrid": [1, 0, -1]}, "charge_transition_levels": [{"transition": "(+1/0)", "from_the_vacuum_eV": {"HSE06": -4.3, "screened hybrid": -4.33, "r²SCAN+rVV10": -4.35, "rev-vdW-DF2": -4.42, "r²SCAN+rVV10 with spin–orbit coupling": -4.38}, "above_the_valence_band_eV": {"HSE06": 1.52, "screened hybrid": 1.78, "r²SCAN+rVV10": 1.32, "rev-vdW-DF2": 1.22, "r²SCAN+rVV10 with spin–orbit coupling": 1.05}, "below_the_conduction_band_eV": {"HSE06": 0.72, "screened hybrid": 0.98, "r²SCAN+rVV10": 0.53, "rev-vdW-DF2": 0.52, "r²SCAN+rVV10 with spin–orbit coupling": 0.53}}, {"transition": "(0/-1)", "caution": "Some of these results are doubtful; see the notes after them.", "from_the_vacuum_eV": {"HSE06": -3.45, "screened hybrid": -3.51, "r²SCAN+rVV10": -3.61, "rev-vdW-DF2": -3.82, "r²SCAN+rVV10 with spin–orbit coupling": -3.6}, "above_the_valence_band_eV": {"HSE06": 2.37, "screened hybrid": 2.61, "r²SCAN+rVV10": 2.06, "rev-vdW-DF2": 1.82, "r²SCAN+rVV10 with spin–orbit coupling": 1.82}, "below_the_conduction_band_eV": {"HSE06": -0.13, "screened hybrid": 0.15, "r²SCAN+rVV10": -0.21, "rev-vdW-DF2": -0.07, "r²SCAN+rVV10 with spin–orbit coupling": -0.25}, "notes_on_the_results": {"caution": ["At the charge -1, r²SCAN+rVV10 has another shape or spin than HSE06, and rev-vdW-DF2 starts from that."]}}], "agreement_of_the_methods": "HSE06, r²SCAN+rVV10 and rev-vdW-DF2 agree on the sign of the formation energy from the elements, and span 0.32 eV, or 18% of the largest. HSE06, screened hybrid, r²SCAN+rVV10 and rev-vdW-DF2 agree on its charge at mid-gap. From the vacuum, the 4 functionals' (+1/0) levels span 0.12 eV, or 5% of HSE06's gap. From the vacuum, the 4 functionals' (0/-1) levels span 0.37 eV, or 17% of HSE06's gap.", "states": [{"charge": 1, "method": "HSE06", "net_spin_μB": 0, "structure": "One Cl lies 0.07 Å outwards from a site of S, with 3 W at 2.47 Å.", "Bader_charges_e": ["Cl -0.54"], "one_electron_levels_in_the_gap_eV": {"HSE06": [], "r²SCAN+rVV10 with spin–orbit coupling": ["1.40 (×2): empty"]}, "charge_correction_eV": 0.78, "nearest_atoms": ["Cl 0.00 0.00 1.70", "W 0.00 -1.89 0.11", "W -1.64 0.95 0.11", "W 1.64 0.95 0.11", "Se 0.00 0.00 -1.55", "S 1.62 -2.81 1.63", "S 3.24 0.00 1.63", "S 1.62 2.80 1.63", "S -3.24 0.00 1.63", "S -1.62 -2.81 1.63", "S -1.62 2.80 1.63"]}, {"charge": 0, "method": "HSE06", "net_spin_μB": 1, "structure": "One Cl lies 0.26 Å outwards and 0.23 Å sideways from a site of S, with 3 W at 2.48 (×2) and 2.89 Å.", "largest_moments_μB": ["W 0.65", "Cl 0.10", "W 0.07", "W 0.07"], "Bader_charges_e": ["Cl -0.56"], "one_electron_levels_in_the_gap_eV": {"HSE06": ["1.15: up, filled, 62% on W, 13% on S, 13% on Se, 12% on Cl"], "r²SCAN+rVV10 with spin–orbit coupling": ["1.33: filled"]}, "nearest_atoms": ["Cl 0.00 0.00 1.89", "W -1.62 0.73 0.15", "W 1.62 0.73 0.15", "W 0.00 -2.18 0.00", "S -1.63 2.61 1.65", "S 1.63 2.61 1.65", "Se 0.00 -0.22 -1.52", "S 1.59 -3.03 1.59", "S -1.59 -3.03 1.59", "S 3.23 -0.24 1.64", "S -3.24 -0.24 1.64"], "next_states_found": [{"higher_by_eV": {"HSE06": 0.04}, "net_spin_μB": 1, "structure": "One Cl lies 0.09 Å outwards from a site of S, with 3 W at 2.48 and 2.54 (×2) Å."}]}, {"charge": -1, "method": "HSE06", "net_spin_μB": 0, "structure": "One Cl lies 0.55 Å outwards and 0.41 Å sideways from a site of S, with 2 W at 2.54 Å. From it, that site's other neighbours are 1 W at 3.19 Å.", "Bader_charges_e": ["Cl -0.57"], "one_electron_levels_in_the_gap_eV": {"HSE06": ["1.35: filled, 62% on W, 16% on Se, 14% on S, 9% on Cl"], "r²SCAN+rVV10 with spin–orbit coupling": ["1.06 (×2): filled"]}, "charge_correction_eV": 0.77, "nearest_atoms": ["Cl 0.00 0.00 2.17", "W 1.51 0.46 0.18", "W -1.51 0.47 0.18", "W 0.00 -2.27 -0.07", "S -1.63 2.41 1.64", "S 1.63 2.41 1.64", "S 1.55 -3.18 1.55", "S -1.54 -3.18 1.55", "S 3.20 -0.45 1.63", "S -3.20 -0.45 1.63", "Se 0.00 -0.37 -1.64"], "next_states_found": [{"higher_by_eV": {"HSE06": 0.05}, "net_spin_μB": 0, "structure": "One Cl lies 0.42 Å outwards from a site of S, with 3 W at 2.56 Å."}, {"higher_by_eV": {"HSE06": 0.05}, "net_spin_μB": 2, "structure": "One Cl lies 0.08 Å outwards from a site of S, with 3 W at 2.54 (×2) and 2.56 Å."}]}], "lowest_neutral_shapes_of_the_search": [{"method": "r²SCAN+rVV10, roughly, in the small cell", "above_the_lowest_eV": 0.0, "net_spin_μB": 1, "structure": "One Cl lies 0.25 Å outwards and 0.21 Å sideways from a site of S, with 3 W at 2.50 (×2) and 2.86 Å."}, {"method": "r²SCAN+rVV10, roughly, in the small cell", "above_the_lowest_eV": 0.05, "net_spin_μB": 1, "structure": "One Cl lies 0.09 Å outwards from a site of S, with 3 W at 2.49 and 2.55 (×2) Å."}], "run_times": ["r²SCAN+rVV10 single point in our DFT code (48 atoms): 16 s on 4 vCPUs (AMD EPYC).", "r²SCAN+rVV10 rough relaxations of the search, up to eight in turn, in our DFT code, 18 runs (48 atoms): 30 to 8,072 s each on 4 vCPUs (AMD EPYC, Intel Xeon).", "relaxations with a learned potential, and not DFT (48 atoms): 4 s on one shared H100.", "relaxations with the learned potential PET-MAD, and not DFT (48 atoms): 93 s on 16 vCPUs (AMD EPYC).", "r²SCAN+rVV10 single point in our DFT code, 5 runs (108 atoms): 33 to 93 s each on 16 vCPUs (AMD EPYC, Intel Xeon).", "r²SCAN+rVV10 relaxation in our DFT code, 13 runs (108 atoms): 61 to 418 s each on 16 vCPUs (AMD EPYC, Intel Xeon).", "HSE06 single point in our DFT code (108 atoms): 14 s on one H200.", "HSE06 relaxation in our DFT code, 11 runs (108 atoms): 11 to 24 s each on one H200.", "HSE06 search for a lower electronic state in our DFT code, 3 runs (108 atoms): 34 to 53 s each on one H200.", "r²SCAN+rVV10 search for a lower electronic state in our DFT code, 5 runs (108 atoms): 176 to 561 s each on 16 vCPUs (AMD EPYC, Intel Xeon).", "screened hybrid single point in our DFT code (108 atoms): 34 s on one H200.", "screened hybrid single point with a search for a lower electronic state in our DFT code, 3 runs (108 atoms): 33 to 83 s each on one H200.", "rev-vdW-DF2 single point in our DFT code (108 atoms): 26 s on 16 vCPUs (AMD EPYC).", "rev-vdW-DF2 relaxation with a search for a lower electronic state in our DFT code, 3 runs (108 atoms): 46 to 290 s each on 16 vCPUs (AMD EPYC, Intel Xeon).", "r²SCAN+rVV10 spin–orbit single point in our DFT code (108 atoms): 15 s on one H200.", "r²SCAN+rVV10 spin–orbit single point with a search for a lower electronic state in our DFT code, 2 runs (108 atoms): 16 to 17 s each on one H200.", "HSE06 search for a lower electronic state in our DFT code, 2 runs (108 atoms): 950 to 1,822 s each on 32 vCPUs (AMD EPYC, Intel Xeon).", "r²SCAN+rVV10 spin–orbit single point with a search for a lower electronic state in our DFT code (108 atoms): 38 s on one H100."]}